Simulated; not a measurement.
{"formula": "CsYVCl6", "space_group": "P312", "property": "magnetic ordering temperature, exchange couplings and magnons", "method": {"name": "r²SCAN+U+rVV10 (U = 1 eV on V) fit to collinear orders' energies, with a classical Monte Carlo", "program": "The DFT code and UppASD 6.0.2", "known_error": "On oxides and fluorides with a U it was mostly too low, and came within a quarter of the measured ordering temperature for 7 of 9 in our first test but only 1 of 11 in a second, where it gave 0.1 to 2 times the measured one, and it was far too high for a ferromagnetic iodide."}, "notes": ["These values belong to the calculated collinear order, which may well not be the real one, and another order would have others.", "The couplings are from the energies of collinear orders, with the relaxed crystal held. 10 runs were made, in cells of up to 36 atoms. The k-meshes have 12 to 32 points.", "The Curie–Weiss temperature is much rougher than an ordering temperature, and can have the wrong sign where couplings compete.", "A coupling's neighbours are the number of such pairs that an atom of its first site has, on average.", "With the same couplings, quantum spins S would have mean-field and Curie–Weiss temperatures (S + 1)/S times as large as these classical ones.", "With a U the couplings and magnons may still be too strong. Classical spins order too low, which can hide that in the temperature.", "The remaining notes are on the crystal's structure and ground state.", "In our tests on five chlorides and bromides, the gap in r²SCAN with a U was up to 1.5 eV too narrow.", "r²SCAN+U+rVV10 can choose the wrong magnetic order, or give one to a crystal that really has none."], "caution": "Some of these results are doubtful; see the notes after them.", "values": {"curie_temperature_K": 0.41, "mean_field_temperature_K": 0.85, "curie_weiss_temperature_K": 0.85, "model_keeps_the_order": true, "magnon_bandwidth_meV": 0.22, "mean_spins_with_what_they_induce_μB": {"V": 3.0}, "chief_couplings": [{"pair": "V–V", "distance_Å": 6.61, "neighbours": 6, "J_meV": 0.04}]}, "structure": {"cell": {"a": 6.61, "c": 7.81}, "sites": [["Cs", "1a", 0, 0, 0], ["Y", "1d", "1/3", "2/3", 0.5], ["V", "1f", "2/3", "1/3", 0.5], ["Cl", "6l", 0.3721, 0.0154, 0.3115]], "relaxed_in": "r²SCAN+U+rVV10 (U = 1 eV on V)", "starting_structure": "a calculated one from the Alexandria database"}, "ground_state": {"method": "r²SCAN+U+rVV10", "program": "dft", "energy_above_hull_meV_per_atom": 52, "magnetic_order": "ferromagnetic", "kind_of_order_is_decided_in_this_method": false}, "notes_on_the_results": {"notes": ["They are fitted to E = −Σ J e·e over pairs of unit vectors, so a positive J favours parallel spins. There are 2 couplings, out to 7.8 Å, which take in those of longer bonds. Of the couplings, 1 is too small to tell from none, and taken as none. The fit misses the energies by 0.00 meV per spin, where those energies span 0.15 meV per spin.", "All of one atom's couplings add up to: V +0.22 meV.", "In the model this order is stable against every small turn, so no spiral, canting or other order lies lower.", "In one direction its order has next to no stiffness, since its layers or chains are hardly coupled or since couplings cancel, and a lone layer or chain of such spins never quite orders. So the Monte Carlo's figure is only an estimate: the temperature at which the order spreads across the finite sample that was simulated, or across one of its layers. Whether and where the real crystal orders would depend on its anisotropy and on quantum fluctuations, which are left out.", "The magnons are from linear spin-wave theory without anisotropy, and some spins twist almost freely, at least in one direction, so no stiffness is given for the long waves.", "The remaining notes are on the crystal's structure and ground state.", "The magnetic order is undecided, since the lowest states are too close to rank with confidence."]}, "run_times": {"this_property": ["r²SCAN+U+rVV10 single point, 10 runs (spin-polarised): from 10 s (18 atoms, 32 k-points) to 39 s (36 atoms, 12 k-points) on 16 vCPUs (Intel Xeon), summing to 3.5 min.", "UppASD, classical Heisenberg Monte Carlo temperature scan with the model's ground state and spin waves (1 spin and 3 couplings per cell, supercells of some thousands of spins): 39 s on 16 vCPUs (AMD EPYC).", "Together these used 67 vCPU-minutes."]}}